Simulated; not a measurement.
{"formula": "Mn3RhN", "space_group": "Pm-3m", "property": "relaxed structure and formation energy", "method": {"name": "r²SCAN", "program": "dft", "known_error": "On magnetic metals in our tests, it missed measured formation enthalpies by 0.08 eV per atom and volumes by 2% on average."}, "notes": ["A learned potential took the relaxation's first steps, and DFT finished it. No distortion of lower symmetry was looked for, except any that an order of spins or orbitals brings, so the crystal may be unstable against one.", "The hull is built from a list of measured and predicted phases of these elements, in the same method. Most of those were relaxed by a learned potential and then loosely by DFT, which in a few left the potential's cell as it was.", "In our tests the cohesive energies of 22 transition metals missed by 0.4 eV per atom on average, and a compound carries its elements' errors in proportion.", "The states at the Fermi level are averaged over about 0.1 eV.", "The formation energy is relative to antiferromagnetic δ-Mn (lower in r²SCAN than its usual form), fcc Rh and N₂ molecules.", "The relaxed crystal is itself among the listed phases, one from the Materials Project.", "r²SCAN can give a metal moments that are too large, or that the real one lacks, and can choose the wrong order.", "r²SCAN's large moments on Mn made several metals' volumes over 5% too large in our tests."], "caution": "Some of these results are doubtful; see the notes after them.", "structure": {"cell": {"a": 3.927}, "sites": [["Mn", "3c", 0, 0.5, 0.5], ["Rh", "1a", 0, 0, 0], ["N", "1b", 0.5, 0.5, 0.5]], "relaxed_in": "r²SCAN", "before_relaxation": {"source": "a measured one from the Crystallography Open Database", "space_group": "Pm-3m", "cell": {"a": 3.938}, "sites": [["Mn", "3c", 0, 0.5, 0.5], ["Rh", "1a", 0, 0, 0], ["N", "1b", 0.5, 0.5, 0.5]]}}, "values": {"formation_energy_eV_per_atom": -0.513, "energy_above_hull_meV_per_atom": 0, "cohesive_energy_eV_per_atom": 4.5, "band_gap_eV": 0.0, "states_at_fermi_level_per_eV_per_atom": 0.39, "unenhanced_sommerfeld_coefficient_mJ_per_K2_per_mol_of_atoms": 0.93, "density_g_per_cm3": 7.73, "volume_Å3_per_atom": 12.11, "magnetic_order": "antiferromagnetic", "kind_of_order_is_decided_in_this_method": true, "net_moment_μB_per_formula_unit": 0.0, "dimensions_of_bonding": 3, "is_polar": false, "nearest_neighbours_Å": {"Mn–N": 1.96, "Mn–Rh": 2.78}, "neighbours": {"Mn": "2 N at 1.96 Å (180° apart), 8 Mn at 2.78 Å and 4 Rh at 2.78 Å", "Rh": "12 Mn at 2.78 Å [cuboctahedron]", "N": "6 Mn at 1.96 Å [NMn₆ octahedron]"}, "shortest_distances_of_other_pairs_Å": {"Rh–Rh": 3.93}, "lowest_mixture_of_other_formulas": [{"formula": "Mn3N2", "space_group": "I4/mmm", "share_of_atoms": 0.5, "formation_energy_eV_per_atom": -0.585, "structure_is_from": "the Materials Project"}, {"formula": "Mn2Rh", "space_group": "Cmcm", "share_of_atoms": 0.3, "formation_energy_eV_per_atom": -0.39, "structure_is_from": "Alexandria"}, {"formula": "MnRh", "space_group": "Pm-3m", "share_of_atoms": 0.2, "formation_energy_eV_per_atom": -0.42, "structure_is_from": "the Materials Project"}], "energy_above_that_mixture_meV_per_atom": -20}, "measured": ["Measured at an unlisted temperature: a = 3.938 Å (Comptes Rendus Hebdomadaires des Seances de l'Academie des Sciences, Serie C, Sciences Chimiques 274, 2168, 1972; COD 1009048). The relaxed volume is 0.8% smaller.", "Measured: volume 12.21 Å³/atom (diffraction).", "Measured: volume 12.19 Å³/atom (diffraction)."], "notes_on_the_results": {"notes": ["Learned potentials relaxed some other structures of this formula and put them higher, and DFT didn't calculate them, so one may still be lower.", "In its magnetic order, a distortion strains the crystal by up to 1.2% and shifts atoms by up to 0.06 Å, which is averaged out in the structure that is given. Before that averaging, 2/3 of Mn has 2 N at 1.98 Å and 1/3 has 2 N at 1.94 Å."]}, "run_times": {"relaxation_and_ground_state": ["r²SCAN single point, 10 runs (spin-polarised): from 7 s (5 atoms, 686 k-points, light settings) to 48 s (10 atoms, 432 k-points, light settings) on 4 vCPUs, summing to 3.0 min.", "r²SCAN single point, 2 runs (10 atoms, 1,024 k-points, spin-polarised): 41 to 45 s each on 16 vCPUs.", "r²SCAN relaxation (5 atoms, 686 k-points, spin-polarised, 7 steps): 40 s on 4 vCPUs (AMD EPYC).", "r²SCAN relaxation, 3 runs (10 atoms, spin-polarised): from 31 s (294 k-points, 7 steps) to 2.7 min (7×7×7 k-mesh, 13 steps) on 16 vCPUs, summing to 3.8 min.", "r²SCAN single point with band energies (10 atoms, 1,024 k-points, bands at 186 k-points, spin-polarised): 83 s on 16 vCPUs (AMD EPYC).", "Together these used 2.0 vCPU-hours."]}}